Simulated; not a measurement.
{"formula": "Ag2Sb2S5", "space_group": "P-1", "property": "orbital make-up of the electronic states", "method": {"name": "r²SCAN, with Löwdin's projections of the states", "program": "our DFT code", "known_error": "In our tests on 61 crystals, our DFT code and VASP agreed within 0.05 eV on a centre and 1 point on a share nine times in ten, but another choice of orbitals often changes a share by 10 to 60% of itself, and typically moves a centre by 0.1 eV, or by 0.3 for an early metal's d and 0.7 for a metal's p."}, "notes": ["Our DFT code projects the states on free atoms' orbitals, made orthogonal by Löwdin's method, and our own script averages over energy, so counts and shares are approximate.", "A shell's centre is the mean energy of the middle 80% of its filled states, over all its element's atoms, and its marks are the means around their 10% and 90% points. Its count includes its share of the bonds, so a formally empty shell has one too.", "Energies are from the valence-band top, and states are counted down to −12 eV, or −17 for Sb 5s, Sb 5p and S 3p. A shell may have gaps between its marks, so its centre is a mean and needn't be a level. Weight in a distant band can pull a mark far out, and the centre too.", "The shares of the highest filled and the lowest empty state are means over any states that are degenerate with them. Those within 0.3 eV can differ, since a flatter band nearby can outweigh that state.", "The rest of the states lies in shells that aren't named, such as most elements' outer s, or in no orbital, as between the atoms. Most metals' empty p shells aren't projected on, so their neighbours' counts and shares take in part of that weight.", "These states are calculated without spin–orbit coupling, which would split Sb 5p.", "The remaining notes are on the crystal's structure and ground state.", "r²SCAN puts Cu's and Ag's filled d levels too high, so such a compound's gap is typically 0.6 to 1.1 eV too narrow, and can close."], "values": {"filled_shells": {"Ag 4d": {"electrons_per_atom": 9.8, "centre_eV": -3.58, "lower_mark_eV": -4.8, "upper_mark_eV": -2.0}, "Sb 5s": {"electrons_per_atom": 1.9, "centre_eV": -8.65, "lower_mark_eV": -13.8, "upper_mark_eV": -1.9}, "Sb 5p": {"electrons_per_atom": 2.4, "centre_eV": null, "lower_mark_eV": null, "upper_mark_eV": -1.7}, "S 3p": {"electrons_per_atom": 4.6, "centre_eV": -3.44, "lower_mark_eV": -6.7, "upper_mark_eV": -0.9}}, "shares_within_0.3_eV_of_the_valence_band_top_percent": {"S 3p": 70, "Ag 4d": 13, "Sb 5s": 10, "Sb 5p": 5, "the rest": 3}, "shares_within_0.3_eV_of_the_conduction_band_bottom_percent": {"Sb 5p": 49, "S 3p": 18, "Sb 5s": 2, "Ag 4d": 1, "the rest": 31}, "shares_of_the_highest_filled_state_percent": {"S 3p": 73, "Sb 5s": 14, "Ag 4d": 8, "Sb 5p": 3, "the rest": 2}, "shares_of_the_lowest_empty_state_percent": {"Sb 5p": 49, "S 3p": 12, "Sb 5s": 2, "Ag 4d": 1, "the rest": 37}}, "structure": {"cell": {"a": 4.343, "b": 7.182, "c": 8.009, "alpha": 107.71, "beta": 100.53, "gamma": 104.02}, "sites": [["Ag", "2i", 0.48, 0.062, 0.8281], ["Sb", "2i", 0.167, 0.3876, 0.2743], ["S", "1a", 0, 0, 0], ["S", "2i", 0.4615, 0.7437, 0.5547], ["S", "2i", 0.4261, 0.4119, 0.8597]], "relaxed_in": "r²SCAN", "starting_structure": "a calculated one from the Alexandria database"}, "ground_state": {"method": "r²SCAN", "program": "our DFT code", "energy_above_hull_meV_per_atom": 100, "magnetic_order": "none"}, "notes_on_the_results": {"notes": ["Part of Sb 5p lies far down, among the s bands, which pull its lower mark down to −12.2 eV, and can pull its centre too, which comes out at −4.76 eV, so neither is given as a value."]}, "run_times": {"this_property": ["Our DFT code, r²SCAN single point with density of states (9 atoms, 140 k-points, 1,008-point k-mesh for the density of states): 33 s on 16 vCPUs (AMD EPYC)."]}}